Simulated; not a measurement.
{"formula": "SrAgSb2", "space_group": "Pnma", "property": "relaxed structure and formation energy", "method": {"name": "r²SCAN+rVV10", "program": "dft"}, "notes": ["A learned potential took the relaxation's first steps, and DFT finished it. No distortion of lower symmetry was looked for, except any that an order of spins or orbitals brings, so the crystal may be unstable against one.", "The values with spin–orbit coupling rest on a further run, with no atom moved. All the others leave it out.", "The hull is built from a list of measured and predicted phases of these elements, in the same method. Most of those were relaxed by a learned potential and then loosely by DFT, which in a few left the potential's cell as it was.", "In our tests the cohesive energies of 22 transition metals missed by 0.4 eV per atom on average, and a compound carries its elements' errors in proportion.", "The states at the Fermi level are averaged over about 0.1 eV.", "A label such as Sb1 counts that element's sites, in the structure's order.", "The formation energy is relative to fcc Sr (ferromagnetic in r²SCAN+rVV10, unlike the real metal; the moments lower that metal by about 8 meV per Sr atom), fcc Ag and rhombohedral Sb.", "Our list of phases has no other structure of this formula, so none was compared."], "structure": {"cell": {"a": 21.918, "b": 4.46, "c": 4.565}, "sites": [["Sr", "4c", 0.1234, 0.25, 0.2165], ["Ag", "4c", 0.2511, 0.25, 0.7173], ["Sb", "4c", 0.0023, 0.25, 0.7065], ["Sb", "4c", 0.3271, 0.25, 0.2172]], "relaxed_in": "r²SCAN+rVV10", "before_relaxation": {"source": "a calculated one from the Alexandria database", "space_group": "Pnma", "cell": {"a": 21.815, "b": 4.526, "c": 4.644}, "sites": [["Sr", "4c", 0.1248, 0.25, 0.2152], ["Ag", "4c", 0.2507, 0.25, 0.7163], ["Sb", "4c", 0.004, 0.25, 0.7043], ["Sb", "4c", 0.329, 0.25, 0.2165]]}}, "values": {"formation_energy_eV_per_atom": -0.591, "energy_above_hull_meV_per_atom": 62, "cohesive_energy_eV_per_atom": 3.27, "band_gap_eV": 0.0, "states_at_fermi_level_per_eV_per_atom": 0.53, "unenhanced_sommerfeld_coefficient_mJ_per_K2_per_mol_of_atoms": 1.24, "density_g_per_cm3": 6.53, "volume_Å3_per_atom": 27.89, "magnetic_order": "none", "formation_energy_with_spin_orbit_eV_per_atom": -0.596, "band_gap_with_spin_orbit_eV": 0.0, "states_at_fermi_level_with_spin_orbit_per_eV_per_atom": 0.52, "dimensions_of_bonding": 3, "is_polar": false, "nearest_neighbours_Å": {"Ag–Sb": 2.81, "Sb–Sb": 2.92, "Sr–Sb": 3.37}, "neighbours": {"Sr": "8 Sb at 3.37 to 3.56 Å and 4 Ag (2 at 3.54 and 2 at 3.61 Å)", "Ag": "4 Sb (2 at 2.81 and 2 at 2.83 Å), 4 Ag at 3.19 Å and 4 Sr (2 at 3.54 and 2 at 3.61 Å)", "Sb1": "4 Sb (2 at 2.92 and 2 at 3.49 Å, the nearest two 99° apart) and 4 Sr (1 at 3.47, 1 at 3.53 and 2 at 3.56 Å)", "Sb2": "4 Ag (2 at 2.81 and 2 at 2.83 Å) and 4 Sr at 3.37 Å"}, "lowest_mixture_of_other_formulas": [{"formula": "SrAgSb", "space_group": "P6_3/mmc", "share_of_atoms": 0.75, "formation_energy_eV_per_atom": -0.87, "structure_is_by_analogy": true}, {"formula": "Sb", "share_of_atoms": 0.25}], "energy_above_that_mixture_meV_per_atom": 62}, "notes_on_the_results": {"notes": ["No lower state came from starting with parallel or opposed spins."], "on_the_method": {"known_error": "On compounds with a large volume per atom in our tests, it missed measured formation enthalpies by 0.06 eV per atom and volumes by 1.7% on average. Its competing phases and elements may have used any of our builds. Put on one zero, their energies agreed within 0.13 meV per atom in nine of ten, but about one magnetic run in fifty ended in another state."}}, "run_times": {"relaxation_and_ground_state": ["The learned potential PET-MAD, first guess at the structure, which DFT may not use (16 atoms): 13 s on 4 vCPUs (AMD EPYC).", "r²SCAN+rVV10 single point, 2 runs (16 atoms): 30 s (72 k-points, light settings) and 39 s (24 k-points, spin-polarised) on 4 vCPUs (Intel Xeon).", "r²SCAN+rVV10 single point, 9 runs: from 16 s (16 atoms, 72 k-points, spin-polarised, light settings) to 1.8 min (32 atoms, 36 k-points, spin-polarised, light settings) on 16 vCPUs (Intel Xeon), summing to 6.4 min.", "r²SCAN+rVV10 relaxation (16 atoms, 80 k-points, 7 steps): 19 s on 16 vCPUs (Intel Xeon).", "r²SCAN+rVV10 single point with band energies (16 atoms, 98 k-points, bands at 129 k-points): 24 s on 16 vCPUs (AMD EPYC).", "r²SCAN+rVV10 single point with density of states (16 atoms, 50 k-points, 400-point k-mesh for the density of states): 27 s on 16 vCPUs (Intel Xeon).", "r²SCAN+rVV10+SOC single point with density of states (16 atoms, 50 k-points, 400-point k-mesh for the density of states): 3.6 min on 16 vCPUs (Intel Xeon).", "Together these used 3.1 vCPU-hours."]}}